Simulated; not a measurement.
{"formula": "MgWO4", "space_group": "P2/c", "property": "point defect", "of": {"defect": "C on O's site", "site": ["O", "4g", 0.284, 0.3926, 0.0633]}, "method": {"name": "r²SCAN supercell at one k-point, searched from several starting structures in PBEsol, relaxed in VASP, given its energies by single points in our DFT code, corrected for its size, and set against HSE06's band edges", "program": "VASP 6.6.1 for the supercells' structures, with our DFT code for their energies, our DFT code for the band edges and the permittivity, and pydefect 0.10.1 for the correction", "known_error": "Twenty-four acceptors' levels were 0.26 eV from measured ones on average, and mostly too deep; formation energies were 0.5 eV off for Schottky and Frenkel pairs, nearly all in halides, and a like calculation of neutral oxygen vacancies was 0.8 eV off. All those tests but the oxygen vacancies' had VASP's energies for the supercells, and not our DFT code's. The cells weren't relaxed again in our DFT code, which would usually change the energies only slightly. A capture's relaxation and emission peak are more sensitive to that."}, "notes": ["The remaining notes are on the crystal's structure and ground state.", "In a wide-gap oxide of Ti, V, Nb, Ta, Mo or W, the gap in r²SCAN is typically 0 to 15% below the measured edge of absorption, by our tests."], "caution": "The crystal's structure or ground state is in some doubt; see the notes after the results.", "values": {"host_band_gap_eV": 4.85, "stable_charges": null, "transition_levels": [{"charges": "+4/+2", "above_valence_band_eV": 2.36, "below_conduction_band_eV": 2.48}, {"charges": "+2/-1", "above_valence_band_eV": null, "below_conduction_band_eV": null}, {"charges": "-1/-2", "above_valence_band_eV": 3.48, "below_conduction_band_eV": 1.37}], "formation_energy_with_fermi_level_at_valence_band_top_eV": {"+4": -5.95, "+3": -3.4, "+2": null, "+1": 2.03, "0": 5.15, "-1": 8.3, "-2": 11.78}, "formation_energy_with_fermi_level_in_mid_gap_eV": 3.62, "growth_for_these_energies": {"favours_the_defect": "most", "chemical_potentials_from_elements_at_0_K_eV": {"C": 0.0, "O": -3.21}, "in_equilibrium_with": ["elemental C", "solid WC from the Materials Project", "solid MgO from the Materials Project"]}, "unpaired_electrons": {"+4": 0, "+2": null, "-1": 1, "-2": 0}}, "structure": {"cell": {"a": 4.685, "b": 5.687, "c": 4.923, "beta": 90.5}, "sites": [["Mg", "2e", 0, 0.1713, 0.25], ["W", "2f", 0.5, 0.6827, 0.25], ["O", "4g", 0.243, 0.1229, 0.5995], ["O", "4g", 0.284, 0.3926, 0.0633]], "relaxed_in": "r²SCAN", "starting_structure": "a measured one from the Crystallography Open Database"}, "ground_state": {"method": "r²SCAN", "program": "our DFT code", "energy_above_hull_meV_per_atom": 0, "magnetic_order": "none"}, "notes_on_the_results": {"notes": ["Charges from +4 to −2 were calculated, in a supercell of 96 atoms whose images lie 11.0 Å apart. There, at one mean-value k-point, away from Γ, VASP relaxed 21 defect structures with PBEsol, and then, with r²SCAN, the best at each charge that the defect held. A relaxation stops, often at its first step in the second functional, once it is predicted to gain under 4 meV more in the first or 8 meV in the second, and that gain is counted. One that runs out of steps may have up to 50 meV left. The size correction (after Kumagai and Oba) uses a static permittivity of 10.9 to 18.2 by axis. Of two sites it is on the one that is lowest at a charge of −2, by 0.72 eV in PBEsol. Its other charges were started only there, and on another site its levels may differ.", "Aligned by the mean electrostatic potential, HSE06's valence-band top lies 0.75 eV below r²SCAN's, and its conduction-band bottom 0.42 eV above r²SCAN's, whose gap is 3.67 eV with the supercell's settings. These values leave out spin–orbit coupling, which narrows the ground state's gap by 0.02 eV. Unless it is said below, a deep level stays put while those edges move, so its depth changes by that edge's shift.", "The formation energies and levels are from single points in our DFT code with r²SCAN, at the same k-point, on the structures that VASP relaxed: the perfect cell's and the defect's at charges of +4, +3, +2, +1, 0, −1 and −2. The elements' energies are our DFT code's too, as the chemical potentials are. The structures, the spins, the orbitals that decide which states count and the relaxation that follows a capture are VASP's. So are r²SCAN's own gap and band edges above, and the energy by which the perfect crystal traps a carrier, which therefore compares only roughly with the energies here.", "The level (+4/+2) takes more than one electron at once (negative U), and there the charge +3 lies 0.19 eV higher. A charge between +2 and −1 may be stable too.", "At a charge of −2, it has 2 W at 1.85 to 1.97 Å and 1 Mg at 2.13 Å, where O had 2 W at 1.90 to 2.14 Å and 1 Mg at 2.05 Å. At a charge of −1, with one unpaired electron and 47% of the atoms' spin on one C, it has 2 W at 1.94 to 2.09 Å and 1 Mg at 2.14 Å, where O had 2 W at 1.90 to 2.14 Å and 1 Mg at 2.05 Å. At a charge of +2, it has 1 O at 1.27 Å and 2 W at 2.05 Å, where O had 2 W at 1.90 to 2.14 Å and 1 Mg at 2.05 Å (of which 1 Mg is now 3.75 Å away), and lies 1.5 Å off the site. At a charge of +4, it has 2 O at 1.32 Å, where O had 2 W at 1.90 to 2.14 Å and 1 Mg at 2.05 Å (of which 1 Mg is now 2.54 Å away and 2 W are now 2.71 to 2.96 Å away), and lies 1.4 Å off the site, and one O atom has moved 0.8 Å towards the defect's site.", "At a charge of 0 it or the atoms near it can rearrange, but the best such structure that was found didn't come out stable: it has 1 O at 1.47 Å and 2 W at 1.99 to 2.08 Å, where O had 2 W at 1.90 to 2.14 Å and 1 Mg at 2.05 Å (of which 1 Mg is now 2.28 Å away), and lies 0.8 Å off the site.", "O₂ is taken as no richer than at 1000 K and 1 bar, and all else is at 0 K. With the Fermi level near enough to the valence-band top its energy is below zero, so it would form until it had pushed the Fermi level back.", "The size correction reaches 2.1 eV, so the energy at a charge of +4 is less sure. No charge more positive than +4 was calculated, though it may reach one, so a level may be missing, and the formation energy too high. Only the nearest neighbours are listed, so longer bonds may be left out. In such a compound of W, HSE06's gap may be too wide as well as too narrow, and the levels' depths err with it. The edges' error also passes into the formation energies of charged states, and of those with a shallow or localised carrier.", "With two or more holes, this defect may have a lower structure than the search found, since the atoms around it can then bond or move in more ways than were tried. So the values that this is likeliest to change aren't given, and the others are for the structures that were found.", "The remaining notes are on the crystal's structure and ground state.", "Only estimates put some other structures of this formula higher, so one may still be lower. They rest partly on a stored DFT result in our DFT code's r²SCAN, and partly on a structure that a learned potential relaxed, and DFT didn't."]}, "run_times": {"this_property": ["Our DFT code, r²SCAN single point, 9 runs: from 5 s (12 atoms, 72 k-points) to 1.7 min (96 atoms, 1 k-point, spin-polarised, charged cell) on 4 vCPUs, summing to 8.6 min.", "Our DFT code, HSE06 single point with band energies (12 atoms, 48 k-points, bands at 4 k-points): 36 s on 16 vCPUs (AMD EPYC).", "Our DFT code, r²SCAN single point with band energies (12 atoms, 160 k-points, bands at 4 k-points): 8 s on 4 vCPUs (AMD EPYC).", "Our DFT code, r²SCAN DFPT Γ-point phonons, permittivity and Born charges with their ground state (12 atoms, 72 k-points, further k-points of its own for the field's response): 18 s on 16 vCPUs (AMD EPYC).", "pydefect, finite-size charge corrections, 25 runs: 2 to 3 s each on 4 vCPUs (AMD EPYC), summing to 61 s.", "Its runs, timed or not, include those on the perfect crystal, and any on an element, but not those behind its hull of competing phases."]}}